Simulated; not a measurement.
{"formula": "HfS1.872O0.128", "space_group": "P-3m1", "property": "random alloy", "of": {"alloy": "Hf(S1-xOx)2", "x": 0.064}, "method": {"name": "r²SCAN+rVV10 on a special quasirandom cell of 117 atoms, at 0 K and without the entropy of mixing; the gap is HSE06's without spin–orbit coupling, self-consistent on one k-point, plus what a dense mesh adds in the end members, and with degenerate band edges averaged", "program": "The DFT code, and icet 4.0 for the arrangement", "known_error": "In our tests on 150 semiconductors to which it gave 1 to 4 eV, HSE06 missed the measured gap by 0.3 eV on average, and was up to about 1 eV too narrow in ionic ones."}, "notes": ["A point with no name holds a band edge of an end member, and in the alloy may lie on a valley's slope.", "In our tests two codes' mixing energies differed by up to 1.3 meV per atom, which here would be 0.03 eV in the interaction parameter.", "The cell holds only 5 O atoms, so it is a rough stand-in for a random alloy, above all for the bowing.", "The distances are means over each shared site's 3 nearest atoms.", "The formation energy is relative to hcp Hf, orthorhombic S₈ and O₂ molecules.", "Coordinates of k are in the reciprocal axes of the conventional cell."], "values": {"band_gap_eV": 2.01, "band_gap_with_spin_orbit_eV": 2.0, "gap_type": "indirect", "valence_top_at": "near k = (0.07, 0.02, 0)", "conduction_bottom_at": "L", "least_direct_gap_at_the_points_calculated_eV": 2.91, "gaps_to_the_conduction_edge_at_other_points_eV": {"M": 2.13, "near k = (0, 0.29, 0.26)": 2.39}, "bowing_at_this_x_eV": 2.74, "end_members_gaps_in_this_structure_eV": {"HfS2": 1.86, "HfO2": 6.13}, "mixing_energy_meV_per_atom": 8.2, "interaction_parameter_eV_per_shared_site": 0.204, "formation_energy_eV_per_atom": -1.909, "density_g_per_cm3": 6.03, "volume_Å3_per_atom": 22.08, "volume_above_vegards_law_percent": 1.6, "mean_nearest_neighbour_distances_Å": {"Hf–S": 2.54, "Hf–O": 2.1}}, "structure": {"cell": {"a": 3.599, "c": 5.905}, "sites": [["Hf", "1a", 0, 0, 0], [{"S": 0.936, "O": 0.064}, "2d", "1/3", "2/3", 0.238]], "relaxed_in": "r²SCAN+rVV10", "starting_structure": "one between the relaxed HfS2 and HfO2, both begun in the structure of HfS2, which is a calculated one from the Materials Project"}, "ground_state": {"method": "r²SCAN+rVV10", "program": "dft", "energy_above_hull_meV_per_atom": 31}, "notes_on_the_results": {"notes": ["The bowing is of the gap from near k = (0.07, 0.02, 0) to L, which is 1.86 eV in HfS2 and 6.75 in HfO2.", "Among measured and predicted phases the hull is of HfS2 (P-3m1) and HfOS (P2_13), and lies 23 meV per atom below the end members in this structure, from which the mixing energy is taken.", "The structure is the supercell's average, in HfS2's symmetry, and the atoms lie up to 0.74 Å from its sites. A learned potential took the relaxation's first steps, and DFT finished it."]}, "run_times": {"this_property": ["r²SCAN+rVV10 single point, 2 runs (3 atoms): 5 s (144 k-points) and 11 s (196 k-points, spin-polarised) on 4 vCPUs.", "r²SCAN+rVV10 relaxation, 2 runs (3 atoms): 4 s (196 k-points, 6 steps) and 17 s (700 k-points, 5 steps) on 4 vCPUs.", "r²SCAN+rVV10 single point with band energies, 3 runs (3 atoms, 196 k-points): from 5 s (bands at 70 k-points) to 6 s (bands at 119 k-points) on 4 vCPUs (AMD EPYC), summing to 16 s.", "r²SCAN+rVV10+SOC single point with band energies (3 atoms, 144 k-points, bands at 11 k-points): 6 s on 4 vCPUs (AMD EPYC).", "The learned potential PET-MAD, first guess at the structure, which DFT may not use (3 atoms): 12 s on 4 vCPUs (Intel Xeon).", "r²SCAN+rVV10 single point, 4 runs (3 atoms): from 5 s (240 k-points, spin-polarised) to 9 s (312 k-points) on 4 vCPUs (AMD EPYC), summing to 27 s.", "r²SCAN+rVV10 relaxation, 4 runs (3 atoms): from 7 s (972 k-points, 2 steps) to 9 s (144 k-points, 6 steps) on 4 vCPUs (AMD EPYC), summing to 32 s.", "r²SCAN+rVV10 relaxation (117 atoms, 2×2×2 k-mesh, 7 steps): 4.3 min on 16 vCPUs (AMD EPYC).", "r²SCAN+rVV10 single point with band energies, 5 runs (3 atoms): from 5 s (39 k-points, bands at 10 k-points) to 9 s (240 k-points, bands at 194 k-points) on 4 vCPUs (AMD EPYC), summing to 32 s.", "r²SCAN+rVV10 single point with band energies (117 atoms, 1 k-point, bands at 25 k-points): 4.9 min on 16 vCPUs (AMD EPYC).", "The learned potential PET-MAD, relaxations of the shaken end members, with the choice of their supercell (117 atoms): 54 s on 4 vCPUs (AMD EPYC).", "HSE06 single point with band energies, 4 runs (3 atoms, bands at 10 k-points): from 7 s (144 k-points) to 17 s (39 k-points) on 16 vCPUs (AMD EPYC), summing to 52 s.", "icet and the learned potential PET-MAD, search for a special quasirandom structure, and its relaxation to start DFT from (117 atoms): 4.0 min on 4 vCPUs (AMD EPYC).", "r²SCAN+rVV10+SOC single point with band energies, 2 runs (3 atoms, 39 k-points, bands at 10 k-points): 8 to 10 s each on 4 vCPUs (AMD EPYC).", "HSE06 single point with unfolded bands (117 atoms, 1 k-point, bands at 7 k-points): 4.2 h on 32 vCPUs (AMD EPYC).", "Together these used 137 vCPU-hours.", "Of these, the runs added for a random alloy's supercell (methods run: r²SCAN+rVV10, a learned potential, HSE06, r²SCAN+rVV10+SOC) used 137 vCPU-hours.", "A calculation may also rest on runs that weren't added for it.", "Its runs, timed or not, include those on its pure end members."]}}